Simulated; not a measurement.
{"fragment": "Co(CH3N(CH2)CH2CH2N(CH3)CH3)", "formula": "CoC6H15N2", "covered_by": "AlCl*, 5 in the cell, or 5.5 a nm²", "face": "CoAl(110)", "about": "Part of a network of reactions for the thermal atomic layer deposition of CoAl on itself. The slab was cut from the crystal at rev-vdW-DF2's lattice (a = 2.839 Å), and is 6.2 Å thick, with its lowest 50% of atoms held and Al and Co outermost. It's the face that NiAl and RhAl have lowest in rev-vdW-DF2, and its surface energy is 5% above that of CoAl's own lowest, (210), at the middle of the film's range of chemical potentials. In rev-vdW-DF2's tests of this slab with Cl, CO and an adatom, a finer k-mesh than the energies' moved an energy of adsorption by up to 0.02 eV (0.8%), a wider cell (where the site was the same) by 0.006 eV (0.3%), and more held layers by 0.04 eV (1.9%), where the percentages are of those energies' mean size. The clean slab has no moment in rev-vdW-DF2, but r²SCAN+rVV10 has a magnetic state that is 41 meV an atom lower, which isn't used.", "method": "Plane-wave PAW DFT in our DFT code. rev-vdW-DF2 made the structures and vibrations, from starts that learned potentials proposed, and r²SCAN+rVV10, optB88-vdW and RPBE are single points on those structures. optB88-vdW is close kin to rev-vdW-DF2, so their agreement shows little. RPBE has no dispersion, so it binds large fragments too weakly, to the slab and to each other. A star marks what is adsorbed. Energies are electronic, with no zero-point energy unless they say so. PET-MAD ran with D3 dispersion. The slab is Al32Co32, with its lowest 32 atoms held, in a cell of 0.91 nm² by 25 Å, with a dipole correction. Its k-mesh is 2×2 shifted for structures and 3×3 shifted for energies, which are extrapolated from a Gaussian smearing of 0.2 eV. Each energy had a search for lower electronic states. rev-vdW-DF2's also tested for a magnet, and the other methods have spin only where it found one. In a bond or a structure the slab's atoms are marked (s) and the layer's (l), and z is from the slab's highest atom under the layer alone. Atoms count as bonded within 1.22 times the sum of their covalent radii plus 0.1 Å, and hollows of different stacking aren't told apart. Wavenumbers are with the slab held still, so by the reduced mass the stretch of a bond to one of its atoms is too low, by up to about half where that atom is much the lighter. The layer is held still too, so the stretch of a heavy atom's bond to one of its light atoms can be several times too low. The layer's copies are spectators, and whatever the equation names is added to them. Every structure has that same count, which stay whole on the slab but are arranged anew, and its energy is taken against the layer alone, as its own search arranged it, which needn't be the lowest way. What is added can squeeze the spectators into the rest of a small cell, which can cost more than on a wide face at this coverage. Only a metal atom that is added, bare or in a complex, may bond to spectators, and not if one of its ligands is their like. Any other bond to one counts as another species, and so as another step. Whether such a layer would form, or last at a process's temperature, isn't tested here.", "the_layer_alone_in_rev-vdW-DF2": {"copies_by_their_bonds": {"Al to 2 Al and 2 Co": 5}, "contacts_of_bonding_length_between_copies": {"Al–Cl": 4, "Al–Al": 3}}, "known_errors": ["Against 9 binding energies of H, O and small molecules on Ru, Rh and Ir, derived from measurements, the mean absolute error was 0.33 eV (29% of the mean size) in rev-vdW-DF2, 0.49 (43%) in r²SCAN+rVV10, 0.33 (29%) in optB88-vdW and 0.29 (25%) in RPBE. In rev-vdW-DF2, all of them were too strong. RPBE's error is mostly that of NH₃ and two alkanes, which it binds too weakly or not at all. In rev-vdW-DF2, 7 differences between them of over 0.2 eV (0.61 on average) were 25% off, and 100% had the right sign. So rev-vdW-DF2 missed our pass mark (0.2 eV and 25%, with differences under 50% off and 85% right in sign). Trends between faces are barely tested. No measured case had a halogen, a precursor or a large ligand, or was on Mo or a compound.", "In all 26 whole reactions that were checked against tabulated enthalpies (of metal halides, carbonyls and RuO₄), all four methods put the way from the gaseous precursor to the film too far uphill, by a mean 1.6 to 1.9 eV a molecule (47% to 57% of the mean size). Their spread doesn't show this error, and how it's shared among the steps is unknown.", "That check is of clean faces. Among spectators only two values were checked, water's binding among O on Ru and CO's barrier to burning among O on Rh (with 0.44 of a layer, against the measured 0.5), and the mean absolute error was 0.18 eV (20% of the mean size) in rev-vdW-DF2, 0.33 (37%) in r²SCAN+rVV10, 0.18 (21%) in optB88-vdW and 0.27 (30%) in RPBE. These are too few for a pass.", "A lower arrangement may exist. A fragment that is no step's reactant has seldom had such a start.", "Of 161 random states and tops on covered faces, a search twice as long from another seed found one lower by over 0.1 eV for 29 (18%), by 1.12 eV at most, and only a higher one for 25. It found one for 1 of the 2 that had none.", "In 14 random cases with no spin in the narrower cells, VASP's r²SCAN+rVV10 gave the saddles' heights over their two ends within 0.008 eV of this program's on average (1.0% of their mean size), and 0.04 eV at worst."], "search": "The learned potential PET-MAD relaxed 72 starts, and then 32 changes to the lowest. One more had DFT's state on the clean face, held while the spectators settled. Some were set aside, as a spectator broke up (22 starts); a spectator rose out of contact with the slab (11 starts); it bonded to a spectator (5 starts). Another learned potential relaxed the lowest again. DFT relaxed 6 of the proposed structures.", "reaction": "Co(solid) + 6 CH4(g) + 2 NH3(g) → Co(CH3N(CH2)CH2CH2N(CH3)CH3)* + 7.5 H2(g)", "its_energy_eV": {"covered": {"rev-vdW-DF2": 5.84, "r²SCAN+rVV10": 6.5, "optB88-vdW": 5.67, "RPBE": 9.61, "range": "3.94 eV, 57% of their mean size (0.83 eV without RPBE)", "signs": "agree"}, "clean": {"rev-vdW-DF2": 5.22, "optB88-vdW": 5.14, "RPBE": 7.94}}, "rise_from_the_clean_face_eV": {"rev-vdW-DF2": 0.62, "optB88-vdW": 0.53, "RPBE": 1.66, "range": "1.13 eV, 121% of their mean size (0.09 eV without RPBE)", "signs": "agree"}, "in_rev-vdW-DF2": {"bonded": "Co to 2 Al; C to 1 Co; H to 1 Co; Co to a spectator's Al (×2)", "bonded_on_the_clean_face": "Co to 2 Al and 2 Co; C to 1 Al and 2 Co; H to 1 Co", "bonds_to_the_slab_Å": {"Co1–Al(s)": [2.52, 2.53], "C2–Co(s)": [2.01], "H7–Co(s)": [1.72]}, "own_bonds_Å": {"Co1–N5": 2.09, "C2–N5": 1.5, "N5–C6": 1.48, "C6–H7": 1.15, "N5–C10": 1.5, "C10–C13": 1.5, "Co1–N16": 2.2, "C13–N16": 1.49, "N16–C17": 1.49, "N16–C21": 1.48}, "bader_charge_e": -1.16, "bader_charges_e": {"Co1": -0.92, "C2": -0.0, "N5": -0.92, "C6": 0.24, "C10": 0.28, "C13": 0.3, "N16": -0.94, "C17": 0.27, "C21": 0.27}, "work_function_eV": {"the_layer_alone": 4.91, "with_it": 4.04}, "moment_of_the_cell_μB": 0.53, "wavenumbers_cm-1": "81 93 119 134 161 167 177 189 207 238 250 274 292 309 358 369 397 441 466 476 521 576 614 667 763 793 860 930 954 989 998 1008 1058 1067 1086 1109 1153 1158 1213 1215 1221 1257 1268 1279 1334 1371 1379 1388 1400 1413 1428 1433 1445 1448 1462 1469 1499 2384 2679 2892 2897 2907 2946 2964 2969 2980 3004 3028 3033 3079 3084 3084", "to_the_nearest_spectators_Å": ["Co1–Al(l) 2.35", "Co1–Al(l) 2.42", "H4–Al(l) 2.49"], "structure_Å": "Co1 0.00 0.00 1.97; C2 -2.02 1.85 1.80; H3 -2.70 1.13 2.29; H4 -2.50 2.84 2.01; N5 -0.74 1.87 2.56; C6 0.03 3.09 2.25; H7 -0.49 3.71 1.43; H8 -0.04 3.83 3.07; H9 1.09 2.89 2.09; C10 -1.01 1.90 4.03; H11 -0.08 2.18 4.54; H12 -1.77 2.67 4.25; C13 -1.46 0.54 4.47; H14 -2.42 0.27 4.02; H15 -1.60 0.51 5.57; N16 -0.46 -0.48 4.07; C17 0.73 -0.36 4.95; H18 1.22 0.60 4.81; H19 1.45 -1.16 4.71; H20 0.42 -0.47 6.00; C21 -1.09 -1.79 4.33; H22 -1.48 -1.83 5.37; H23 -1.93 -1.95 3.64; H24 -0.36 -2.60 4.23; Al(s) 0.69 1.17 -0.15; Al(s) -1.05 -1.16 -0.02; Co(s) -1.72 1.18 -0.07; Co(s) -0.12 3.48 -0.23; Al(l) 2.34 0.02 1.78; Al(l) 0.74 -2.30 1.79; Al(l) -4.24 4.60 1.77"}, "notes": ["The solid metal has r²SCAN+rVV10's own change with spin, which is larger than rev-vdW-DF2's. So no energy against it is given in that method where the surface takes rev-vdW-DF2's."], "doubts": ["Some of these results are doubtful; see the notes after them."], "notes_on_the_results": {"doubts": ["Co(CH3N(CH2)CH2CH2N(CH3)CH3)* has a moment, but r²SCAN+rVV10 would make the whole slab a magnet. So that method ran without spin, and its energy includes rev-vdW-DF2's change with spin, of -0.01 eV.", "In rev-vdW-DF2 1 of 6 starts of Co(CH3N(CH2)CH2CH2N(CH3)CH3)* didn't stay as they were. The lowest of those bonded to a spectator, or changed or pushed off one, 0.57 eV below the given state, which may be short-lived.", "Co(CH3N(CH2)CH2CH2N(CH3)CH3)* on the clean face has a moment, but r²SCAN+rVV10 would make the whole slab a magnet. So that method ran without spin, and its energy includes rev-vdW-DF2's change with spin, of -0.53 eV."]}, "run_times": ["a search for a fragment's layers with the learned potential PET-MAD (84 atoms): 1,362 s on 16 vCPUs (AMD EPYC).", "anneals by molecular dynamics, and relaxations with a learned potential, and not DFT (74 atoms): 92 s on one shared H100.", "relaxations with a learned potential, and not DFT, 2 runs (74 to 98 atoms): 1 to 2 s each on one shared H100.", "rev-vdW-DF2 relaxation of a slab in our DFT code, 10 runs (74 to 98 atoms): 33 to 597 s each on 16 vCPUs (AMD EPYC, Intel Xeon).", "rev-vdW-DF2 single point on a slab in our DFT code, with a search for lower electronic states, 5 runs (74 to 98 atoms): 40 to 1,519 s each on 16 vCPUs (AMD EPYC, Intel Xeon).", "a search for a fragment's poses with the learned potential PET-MAD (88 atoms): 568 s on 16 vCPUs (AMD EPYC).", "a search for a fragment's poses among spectators with the learned potential PET-MAD (98 atoms): 503 s on 16 vCPUs (AMD EPYC).", "a search for spectators' places around a held fragment with the learned potential PET-MAD (98 atoms): 270 s on 16 vCPUs (Intel Xeon).", "r²SCAN+rVV10 single point on a slab in our DFT code, with a search for lower electronic states, 2 runs (74 to 98 atoms): 201 to 210 s each on 16 vCPUs (Intel Xeon).", "optB88-vdW single point on a slab in our DFT code, with a search for lower electronic states, 2 runs (74 to 98 atoms): 68 to 242 s each on 16 vCPUs (AMD EPYC).", "RPBE single point on a slab in our DFT code, with a search for lower electronic states, 2 runs (74 to 98 atoms): 54 to 440 s each on 16 vCPUs (Intel Xeon).", "rev-vdW-DF2 force constants of an adsorbate by finite differences in our DFT code, 4 runs (98 atoms): 922 to 2,090 s each on 16 vCPUs (Intel Xeon)."]}